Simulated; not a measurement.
{"formula": "In5GaS8", "space_group": "I-4", "property": "band gap", "method": {"name": "HSE06, without phonons or spin–orbit coupling, but for the values that name the coupling", "program": "dft", "known_error": "In our tests HSE06 closed several narrow gaps, of up to 0.3 eV, and an optical one of 0.75 eV. A zero can also be false where the real crystal has a lower symmetry."}, "notes": ["The calculation keeps the crystal's symmetry, so it could miss a gap that needs orbitals or charges to order, or atoms to pair."], "values": {"band_gap_eV": 0.0, "band_gap_with_spin_orbit_eV": 0.0}, "structure": {"cell": {"a": 9.111, "c": 7.907}, "sites": [["In", "2a", 0, 0, 0], ["In", "8g", 0.2174, 0.2499, 0.6202], ["Ga", "2c", 0, 0.5, 0.25], ["S", "8g", 0.0353, 0.2663, 0.3601], ["S", "8g", 0.0384, 0.249, 0.8804]], "relaxed_in": "r²SCAN", "starting_structure": "a calculated one from the Alexandria database"}, "ground_state": {"method": "r²SCAN", "program": "dft", "energy_above_hull_meV_per_atom": 112, "band_gap_eV": 0.0, "magnetic_order": "none"}, "notes_on_the_results": {"notes": ["When HSE06 is made self-consistent with spin–orbit coupling, there is still no gap.", "The remaining notes are on the crystal's structure and ground state.", "The ground state's Fermi level lies about 2.0 eV above a gap of about 0.4 eV, with 2 electrons between them for every 14 atoms."]}, "run_times": {"this_property": ["HSE06 single point with band energies (14 atoms, 45 k-points, bands at 7 k-points): 43 s on 16 vCPUs (AMD EPYC).", "r²SCAN+SOC single point with band energies (14 atoms, 96 k-points, with a search for the band edges over many further k-points): 26 s on 16 vCPUs (AMD EPYC).", "HSE06+SOC single point with band energies (14 atoms, 45 k-points, bands at 2 k-points): 2.4 min on 32 vCPUs (AMD EPYC).", "Together these used 94 vCPU-minutes."]}}